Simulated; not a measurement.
{"material": "amorphous As₄₃Te₃₂Se₂₅", "nominal_atomic_percent": {"As": 43.0, "Se": 25.0, "Te": 32.0}, "how_its_cells_were_made": "A learned potential (a NEP) cooled 6 melts of about 99 atoms (starting temperature 1200 K) at 0.7 K/ps, under 0.3 GPa, and another, PET-MAD, annealed them. VASP, in r²SCAN+rVV10 without spin, then relaxed each glass's atoms and volume at 0 K. The melts were cooled under a load, which was chosen to bring six trial glasses near their measured densities. So fast a quench leaves more disorder than a real glass has, and the composition may really crystallise or unmix.", "cell": "Number 1 of 6. One cell's values scatter about the glass's.", "atoms_in_the_cell": {"As": 42, "Se": 24, "Te": 31}, "structure": {"method": "A learned potential's quench, last relaxed in r²SCAN+rVV10 by our DFT code.", "cubic_cell_side_angstrom": 14.428, "positions_angstrom": {"As": [[9.08, 4.18, 11.58], [12.66, 14.41, 3.51], [10.23, 4.11, 3.54], [12.72, 0.31, 14.35], [3.99, 2.78, 12.59], [2.14, 8.39, 9.91], [5.7, 7.24, 7.78], [9.47, 0.65, 1.69], [5.98, 9.92, 2.22], [1.66, 3.19, 5.3], [8.59, 5.63, 7.02], [14.17, 1.07, 1.81], [9.85, 7.58, 11.29], [10.99, 9.36, 5.16], [4.81, 13.76, 1.44], [7.44, 13.89, 5.89], [11.12, 9.7, 14.18], [5.21, 7.91, 5.39], [1.94, 14.29, 13.59], [13.6, 3.82, 9.33], [1.01, 7.79, 13.01], [1.54, 10.4, 8.54], [2.18, 8.71, 1.69], [5.08, 10.08, 8.82], [11.4, 13.44, 1.56], [5.49, 0.93, 11.86], [11.05, 13.99, 10.11], [8.58, 13.59, 12.83], [2.86, 6.64, 8.23], [13.04, 2.77, 11.5], [1.55, 7.19, 4.74], [13.53, 12.26, 6.21], [0.43, 7.15, 0.9], [11.21, 5.57, 11.73], [12.72, 9.93, 10.07], [4.03, 0.7, 5.68], [11.64, 5.3, 9.28], [4.02, 7.21, 0.98], [12.46, 6.23, 5.03], [0.59, 5.4, 10.67], [2.02, 9.89, 13.93], [11.07, 12.7, 5.77]], "Se": [[0.48, 3.88, 12.55], [7.07, 0.87, 13.64], [12.56, 8.45, 11.9], [9.9, 10.83, 6.74], [3.93, 12.9, 13.81], [3.05, 6.49, 13.31], [4.9, 1.86, 8.41], [11.41, 6.53, 2.88], [7.82, 6.11, 10.96], [11.74, 4.06, 5.66], [4.23, 9.06, 10.82], [6.23, 0.92, 4.51], [2.81, 1.6, 3.86], [14.07, 12.5, 3.86], [1.57, 0.29, 7.28], [3.44, 11.88, 8.6], [10.89, 7.37, 6.53], [8.75, 0.07, 10.62], [8.04, 7.94, 7.46], [2.81, 4.88, 9.86], [6.21, 4.94, 7.43], [5.43, 8.97, 0.07], [9.63, 1.62, 3.84], [3.23, 12.34, 2.64]], "Te": [[0.9, 4.51, 3.15], [14.17, 1.59, 6.16], [13.96, 0.35, 10.8], [3.83, 5.87, 4.47], [0.37, 11.37, 10.72], [2.26, 0.46, 11.03], [14.31, 11.19, 0.25], [6.05, 14.02, 8.21], [13.48, 9.68, 6.19], [0.57, 6.15, 6.99], [7.41, 10.92, 9.68], [5.76, 4.43, 13.62], [13.03, 8.97, 1.6], [13.07, 3.43, 1.81], [7.0, 12.2, 1.35], [6.25, 2.96, 10.3], [10.77, 2.21, 14.34], [7.04, 11.43, 12.42], [9.26, 7.95, 13.85], [9.97, 3.25, 9.24], [10.71, 11.5, 10.83], [3.63, 12.48, 5.19], [2.85, 2.01, 0.41], [8.26, 8.7, 2.91], [10.68, 0.17, 7.51], [9.98, 10.76, 2.01], [6.38, 3.47, 1.71], [6.29, 11.51, 5.37], [8.83, 4.53, 1.05], [2.94, 9.19, 5.79], [7.99, 5.17, 4.5]]}}, "density": {"method": "The volume that VASP's r²SCAN+rVV10 gave after the learned potential's quench.", "known_error": "It was about 4% under the measured density in 32 chalcogenide glasses and films.", "g_per_cm3": 4.97}, "thermal_conductivity": {"method": "Calculated by the harmonic theory of Allen and Feldman, in r²SCAN+rVV10 without spin, by our plane-wave PAW DFT code. That relaxed the cell's atoms again at its volume, to 0.003 eV/Å, and found its force constants by perturbation theory, at 300 eV and Γ. They were interpolated to 4×4×4 wavevectors. The long-ranged forces of the Born charges are left out in this cell, where the filled and empty levels at that k-point, which may be a defect's, lie within 0.5 eV, and the levels there are smeared by 0.05 eV. A mode's diffusivity sums its couplings to the others by the heat flux, and we gave that sum's delta function a Gaussian's standard deviation of 0.34 meV, which is four spacings of the lower half of the modes. The modes have Bose–Einstein statistics, and the structure is frozen at every temperature. Anharmonicity, the long free paths of sound waves, any electrons' heat and a film's interfaces are left out.", "known_error": "It usually reads low, and it failed its check on changes. For about 35 chalcogenide glasses and films at room temperature, it gave a median of about 0.75 of the measured value, and 0.6 to 1.15 for eight in ten. Most bulk selenides read about 0.7, as did Ge₂Sb₂Te₅, the best-measured film, while one laboratory's films and two Te-rich glasses mostly read high. It followed the changes among bulk Ge–Ga–Se glasses, but among like tellurides it did worse than assuming none. Other temperatures are unchecked, and many such glasses soften or crystallise below 600 K.", "at_300_k_w_per_m_k": 0.123, "along_x_y_and_z_at_300_k_w_per_m_k": [0.133, 0.133, 0.101], "by_temperature_w_per_m_k": {"100 K": 0.115, "150 K": 0.119, "200 K": 0.121, "250 K": 0.122, "300 K": 0.123, "400 K": 0.123, "500 K": 0.123, "600 K": 0.123}}, "run_times": ["r²SCAN+rVV10 relaxation, perturbation theory and Allen–Feldman sums in our DFT code (97 atoms): 1,045 s on 16 vCPUs (AMD EPYC)."]}